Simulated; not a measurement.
{"property": "hyperfine couplings of a paramagnetic defect, as ESR and ENDOR would see them", "host": "rutile SnO₂", "formula": "SnO2", "defect": "F on a site of O next to Zn on a site of Sn", "symbol": "F_O–Zn_Sn", "charge": 0, "spin_S": "1/2", "method": "Every coupling is calculated by DFT, and not measured, in the plane-wave PAW program VASP 6.6.1 (a patched build), with the tensors as in Szász, Hornos, Marsman and Gali (Phys. Rev. B 88, 075202). Each is under its method's name: the screened hybrid HSE06; DD-PBE0, an unscreened hybrid with a share of 1/ε∞ = 0.243 of exact exchange (with ε∞ from r²SCAN in our DFT code); the meta-GGA r²SCAN; or the GGA PBEsol. With less exact exchange a trapped carrier tends to spread further. The cell has 120 sites, on r²SCAN's lattice from our DFT code, with the Γ point alone, a cutoff of 400 eV and the PAW files F, O, Sn_d_GW and Zn_GW. The starting structure and the spin came from an earlier search over sites, shapes and spins, in r²SCAN and HSE06 in our DFT code. HSE06 relaxed it at that spin, aiming at forces under 0.05 eV/Å. Each method was then made self-consistent at that one structure and spin, from HSE06's orbitals. The contact term includes VASP's perturbative term for the core's polarisation at F and O, which VASP finds with a GGA's potential in every method. It leaves out the frozen core's polarisation at Sn and Zn. The calculation is scalar-relativistic, with no spin–orbit coupling, and so has no g shift and no orbital term. It has no vibrations either. Nuclear spins, moments and abundances are from EasySpin's table, after Stone (IAEA INDC(NDS)-0658 and 0650). For Zn the quadrupole moment is from Stone's later table (INDC(NDS)-0833).", "lab_check": "For nuclei other than transition-metal guests' own, the method passed its check against 73 measured couplings of 45 centres: HSE06's median error in a coupling's size was 7%, with 65 within 30%. DD-PBE0's was 7%, r²SCAN's 10% and PBEsol's 19%. HSE06's median error in 16 measured quadrupole couplings' sizes was 8%, and 58 of 71 centres had the point group of their source's model. Signs weren't checked, and many of the measured values were read from abstracts or from others' tables. Another 8 measured centres have no finished calculation.", "known_error": "In tests in HSE06 on a few centres, the largest coupling of the atom with the most spin changed by up to 7% in a cell twice as large (5 centres, in SiC, AlN, Si₃N₄ and HfO₂), by up to 3% with a higher cutoff and finer grids (9 centres), and by under 1% when relaxed further (10). In the first two of those tests, weaker couplings changed by up to 11% and 6%. All of those were at the Γ point. For five more centres in smaller cells of InGaZnO₄, In₂O₃ and ZnO, three of them at a mean-value point, the higher cutoff and finer grids changed none by over 4%. In narrower gaps the spin reaches further, and the errors are larger: for Se⁺ in Si, in PBEsol, 512 sites on a mesh changed the nearest Si's coupling by about 20%, and a weaker one by over a factor of two. Each PAW file was tested on a few small radicals or free ions, against all-electron X2C in PySCF in the same functional, with the coupling's operator by our own code. Each isotope below has VASP's error in a for the worst test with s-like spin, and for the worst with pure p or d spin, whose a comes from polarisation alone, where there was such a test. Those errors are percentages of the all-electron HSE06 value, and a positive one lies on the side away from zero. With p or d spin, much of r²SCAN's and PBEsol's difference from HSE06 in a is this error in the core's treatment, so b and the atoms' spins compare the functionals more fairly. The field gradients weren't tested in that way. Quadrupole couplings of B, Zn, Ga, Ge and In may be somewhat off. Searching 61 defects again, with three times the random moves, found a lower state at 7 of their 183 stable charges (4%).", "definitions": "Couplings are for H = S·A·I, with the state's whole spin S, and include the sign of the isotope's magnetic moment. The isotropic part a is the contact term. The axial part b is half of the dipolar principal value of largest size, so an axial tensor has a + 2b along its axis and a − b across it. At g = 2, 28.0 MHz splits a line by 1 mT. Vzz is the electric field gradient's principal value of largest size, and η is |Vxx − Vyy|/|Vzz|. In the methods other than HSE06, b and Vzz are from the principal values whose axes lie nearest to HSE06's. An atom's spin is the net spin, in electrons, of all the space that is nearer to it than to any other atom, so a vacancy's is shared among its neighbours. The parts by angular momentum are those within its PAW sphere, which misses much of a diffuse orbital and can take in some of a neighbour's. Places are in Å from the defect's middle. They and the axes are in the Cartesian frame of the primitive cell below. A small v is a vacancy.", "structure_in_HSE06": {"in_words": "One Zn lies 0.33 Å from a 6-fold site of Sn, with 5 O at 1.97 to 2.30 Å and 1 F at 2.43 Å. One F lies on a 3-fold site of O, with 2 Sn at 2.11 to 2.12 Å, 1 Zn at 2.43 Å and 1 O at 2.70 Å. Those two atoms are 2.43 Å apart.", "atoms_as_element_x_y_z_spin": ["Zn -0.60 0.60 0.87 0.00", "F 0.60 -0.60 -0.87 0.00", "O -1.34 1.34 2.54 0.00", "O -1.31 1.31 -0.83 0.00", "O 1.09 1.80 0.85 0.02", "O -1.78 -1.11 0.85 0.02", "Sn 2.09 -2.09 -0.76 0.00", "Sn -0.45 0.44 -2.39 0.00", "O 0.57 -0.57 2.47 0.92", "O 2.93 -1.10 -2.34 0.00", "O 1.10 -2.94 -2.34 0.00", "O -1.79 -1.10 -2.35 0.00", "O 1.09 1.80 -2.36 0.00"]}, "spin_on_all_atoms_by_element": {"HSE06": {"F": 0.0, "O": 1.02, "Sn": -0.01, "Zn": 0.0}, "DD-PBE0": {"F": 0.0, "O": 1.02, "Sn": -0.01, "Zn": 0.0}, "r²SCAN": {"F": 0.0, "O": 1.02, "Sn": -0.02, "Zn": 0.0}, "PBEsol": {"F": 0.0, "O": 1.03, "Sn": -0.03, "Zn": 0.0}}, "isotopes": {"⁶⁷Zn": {"I": "5/2", "γ/2π_MHz/T": 2.669, "Q_barn": 0.122, "natural_abundance_percent": 4.1, "tests_on_radicals": {"with s-like spin": {"all_electron_a_in_HSE06_MHz": 577, "VASP's_error_percent": {"HSE06": -2, "r²SCAN": -1, "PBEsol": 0}}, "VASP's_error_in_b_in_HSE06_percent": 3}}, "¹⁹F": {"I": "1/2", "γ/2π_MHz/T": 40.078, "natural_abundance_percent": 100.0, "tests_on_radicals": {"with s-like spin": {"all_electron_a_in_HSE06_MHz": 999, "VASP's_error_percent": {"HSE06": -1, "r²SCAN": 7, "PBEsol": 0}}, "with pure p spin": {"all_electron_a_in_HSE06_MHz": 153, "VASP's_error_percent": {"HSE06": 32, "r²SCAN": 205, "PBEsol": 59}}, "VASP's_error_in_b_in_HSE06_percent": 1}}, "¹⁷O": {"I": "5/2", "γ/2π_MHz/T": -5.774, "Q_barn": -0.0256, "natural_abundance_percent": 0.038, "tests_on_radicals": {"with s-like spin": {"all_electron_a_in_HSE06_MHz": -275, "VASP's_error_percent": {"HSE06": 3, "r²SCAN": 15, "PBEsol": 6}}, "with pure p spin": {"all_electron_a_in_HSE06_MHz": -58.8, "VASP's_error_percent": {"HSE06": 5, "r²SCAN": 69, "PBEsol": 19}}, "VASP's_error_in_b_in_HSE06_percent": 2}}, "¹¹⁹Sn": {"I": "1/2", "γ/2π_MHz/T": -15.966, "natural_abundance_percent": 8.59, "tests_on_radicals": {"with s-like spin": {"all_electron_a_in_HSE06_MHz": -4108, "VASP's_error_percent": {"HSE06": -2, "r²SCAN": -3, "PBEsol": 4}}, "with pure p spin": {"all_electron_a_in_HSE06_MHz": -1134, "VASP's_error_percent": {"HSE06": -9, "r²SCAN": -22, "PBEsol": 8}}, "VASP's_error_in_b_in_HSE06_percent": 0}}}, "about_the_shells": "No symmetry was imposed on the runs. The approximate point group has those of the crystal's operations that keep the nearby atoms within 0.07 Å (0.2 Å in a flexible network, if its bonds match), and the main spins and their couplings within 15%, in HSE06 or on a mesh if one was run. Spins and tensors are averaged over it, since the supercell and its k-point often have less symmetry than the defect. Where they split like nuclei by more than that, the group found is too low. A shell is the nuclei of one element that lie about as far from the defect's middle and whose principal values match within about 5% of the largest, by symmetry or by chance. Its values are their mean, and its place, neighbours and axis are those of one of them. Only the defect's own atoms, those with the most spin and the most strongly coupled are given, and none that lies nearly as close to the defect's image in the next cell. The values are for one frozen structure, whose spin can be gathered on fewer atoms than ESR finds. A real centre that hops or tunnels between like distortions shows their average, and one on another of the host's sites may differ.", "approximate_point_group": "Cs", "shells": [{"nucleus": "⁶⁷Zn", "count": 1, "role": "the defect's own", "place_Å": "-0.60 0.60 0.87", "from_the_nearest_atom_with_the_most_spin_Å": 2.3, "neighbours": "4 O at 1.97 to 2.08 Å", "spin_on_each_atom": {"HSE06": -0.004, "DD-PBE0": -0.004, "r²SCAN": -0.004, "PBEsol": -0.004}, "spin_in_its_sphere_in_HSE06": {"s": -0.001, "p": -0.002}, "isotropic_a_MHz": {"HSE06": -4.62, "DD-PBE0": -4.58, "r²SCAN": -5.43, "PBEsol": -6.63}, "axial_b_MHz": {"HSE06": 0.19, "DD-PBE0": 0.19, "r²SCAN": 0.18, "PBEsol": 0.11}, "principal_values_in_HSE06_MHz": [-4.98, -4.64, -4.23], "quadrupole_coupling_eQVzz/h_MHz": {"HSE06": 18.4, "DD-PBE0": 18.4, "r²SCAN": 17.7, "PBEsol": 16.8}, "η_in_HSE06": 0.26}, {"nucleus": "¹⁹F", "count": 1, "role": "the defect's own", "place_Å": "0.60 -0.60 -0.87", "from_the_nearest_atom_with_the_most_spin_Å": 3.33, "neighbours": "2 Sn at 2.11 to 2.12 Å", "spin_on_each_atom": {"HSE06": -0.001, "DD-PBE0": -0.001, "r²SCAN": -0.001, "PBEsol": 0.0}, "isotropic_a_MHz": {"HSE06": -2.48, "DD-PBE0": -2.41, "r²SCAN": -3.23, "PBEsol": -3.02}, "core's_part_of_a_in_HSE06_MHz": 0.43, "axial_b_MHz": {"HSE06": 1.39, "DD-PBE0": 1.38, "r²SCAN": 0.9, "PBEsol": 0.12}, "principal_values_in_HSE06_MHz": [-3.99, -3.74, 0.29], "axis_of_b_in_HSE06": "0.04 -0.04 1.00"}, {"nucleus": "¹⁷O", "count": 1, "role": "the one with the most spin in HSE06", "place_Å": "0.57 -0.57 2.47", "neighbours": "2 Sn at 2.14 to 2.16 Å and 1 Zn at 2.30 Å", "spin_on_each_atom": {"HSE06": 0.922, "DD-PBE0": 0.92, "r²SCAN": 0.803, "PBEsol": 0.541}, "spin_in_its_sphere_in_HSE06": {"s": 0.013, "p": 0.727}, "isotropic_a_MHz": {"HSE06": -51.2, "DD-PBE0": -50.9, "r²SCAN": -95.5, "PBEsol": -20.0}, "core's_part_of_a_in_HSE06_MHz": 115, "axial_b_MHz": {"HSE06": -134, "DD-PBE0": -134, "r²SCAN": -118, "PBEsol": -76.9}, "principal_values_in_HSE06_MHz": [-318, 83.5, 81.2], "axis_of_b_in_HSE06": "0.71 0.71 0.00", "quadrupole_coupling_eQVzz/h_MHz": {"HSE06": -14.0, "DD-PBE0": -14.0, "r²SCAN": -11.5, "PBEsol": -5.03}, "η_in_HSE06": 0.39}, {"nucleus": "¹¹⁹Sn", "count": 1, "place_Å": "2.08 -2.09 2.44", "from_the_nearest_atom_with_the_most_spin_Å": 2.14, "neighbours": "6 O at 2.01 to 2.14 Å", "spin_on_each_atom": {"HSE06": -0.006, "DD-PBE0": -0.006, "r²SCAN": -0.007, "PBEsol": -0.005}, "spin_in_its_sphere_in_HSE06": {"s": -0.004, "p": -0.007, "d": -0.002, "f": 0.001}, "isotropic_a_MHz": {"HSE06": 144, "DD-PBE0": 143, "r²SCAN": 153, "PBEsol": 166}, "axial_b_MHz": {"HSE06": 5.62, "DD-PBE0": 5.55, "r²SCAN": 5.41, "PBEsol": 3.69}, "principal_values_in_HSE06_MHz": [155, 140, 137], "axis_of_b_in_HSE06": "-0.71 0.71 0.03"}, {"nucleus": "¹¹⁹Sn", "count": 1, "place_Å": "-0.45 0.45 4.08", "from_the_nearest_atom_with_the_most_spin_Å": 2.16, "neighbours": "6 O at 1.99 to 2.16 Å", "spin_on_each_atom": {"HSE06": -0.006, "DD-PBE0": -0.006, "r²SCAN": -0.007, "PBEsol": -0.006}, "spin_in_its_sphere_in_HSE06": {"s": -0.003, "p": -0.007, "d": -0.002, "f": 0.001}, "isotropic_a_MHz": {"HSE06": 123, "DD-PBE0": 123, "r²SCAN": 131, "PBEsol": 162}, "axial_b_MHz": {"HSE06": 6.4, "DD-PBE0": 6.32, "r²SCAN": 6.19, "PBEsol": 4.41}, "principal_values_in_HSE06_MHz": [136, 119, 114], "axis_of_b_in_HSE06": "-0.56 0.56 0.61"}, {"nucleus": "¹¹⁹Sn", "count": 1, "place_Å": "-2.75 2.76 2.46", "from_the_nearest_atom_with_the_most_spin_Å": 4.71, "neighbours": "6 O at 2.01 to 2.08 Å", "spin_on_each_atom": {"HSE06": 0.0, "DD-PBE0": 0.0, "r²SCAN": -0.001, "PBEsol": -0.001}, "isotropic_a_MHz": {"HSE06": 13.7, "DD-PBE0": 13.6, "r²SCAN": 20.5, "PBEsol": 29.4}, "axial_b_MHz": {"HSE06": 0.32, "DD-PBE0": 0.33, "r²SCAN": 0.39, "PBEsol": 0.37}, "principal_values_in_HSE06_MHz": [14.3, 13.3, 13.3], "axis_of_b_in_HSE06": "-0.71 0.71 -0.02"}, {"nucleus": "¹¹⁹Sn", "count": 2, "place_Å": "1.97 2.72 -0.73", "from_the_nearest_atom_with_the_most_spin_Å": 4.8, "neighbours": "6 O at 2.03 to 2.09 Å", "spin_on_each_atom": {"HSE06": 0.0, "DD-PBE0": 0.0, "r²SCAN": 0.0, "PBEsol": -0.001}, "isotropic_a_MHz": {"HSE06": 13.1, "DD-PBE0": 13.0, "r²SCAN": 28.2, "PBEsol": 30.7}, "axial_b_MHz": {"HSE06": -1.01, "DD-PBE0": -1.02, "r²SCAN": -0.95, "PBEsol": -0.51}, "principal_values_in_HSE06_MHz": [14.2, 14.1, 11.1], "axis_of_b_in_HSE06": "-0.49 -0.49 0.72"}, {"nucleus": "¹¹⁹Sn", "count": 2, "place_Å": "2.01 2.74 5.64", "from_the_nearest_atom_with_the_most_spin_Å": 4.81, "neighbours": "6 O at 2.06 to 2.07 Å", "spin_on_each_atom": {"HSE06": 0.0, "DD-PBE0": 0.0, "r²SCAN": 0.0, "PBEsol": 0.0}, "isotropic_a_MHz": {"HSE06": 12.0, "DD-PBE0": 11.9, "r²SCAN": 21.1, "PBEsol": 22.9}, "axial_b_MHz": {"HSE06": -0.81, "DD-PBE0": -0.81, "r²SCAN": -0.65, "PBEsol": -0.25}, "principal_values_in_HSE06_MHz": [12.8, 12.7, 10.4], "axis_of_b_in_HSE06": "0.47 0.55 0.69"}], "agreement_between_methods": {"about": "Each is against HSE06. The overlap is 1 − Σ|s − s′|/Σ(|s| + |s′|) over all atoms, and is 1 where their spins are the same. The counts and the mean are over the shells above that have a principal value of 5 MHz or more in HSE06, and the mean is of the changes' sizes, in the principal value whose axis lies nearest to that of HSE06's largest. DD-PBE0 has nearly HSE06's share of exact exchange in this host, so their agreement is little test.", "DD-PBE0": {"overlap_of_the_atoms'_spins": 1.0, "shells_with_the_same_sign_of_a": "6 of 6", "same_strongest_shell": true, "mean_change_in_the_largest_principal_value_percent": 0}, "r²SCAN": {"overlap_of_the_atoms'_spins": 0.88, "shells_with_the_same_sign_of_a": "6 of 6", "same_strongest_shell": true, "mean_change_in_the_largest_principal_value_percent": 40}, "PBEsol": {"overlap_of_the_atoms'_spins": 0.63, "shells_with_the_same_sign_of_a": "6 of 6", "same_strongest_shell": true, "mean_change_in_the_largest_principal_value_percent": 66}}, "host_crystal": {"space_group": "P4_2/mnm", "primitive_cell_Å": ["0.0000 0.0000 3.2007", "4.7596 0.0000 0.0000", "0.0000 4.7596 0.0000"], "supercell_matrix": [[-2, 2, -1], [2, -1, -2], [-2, -2, 1]], "nearest_image_Å": 12.4}, "run_times": ["a rough start in PBEsol or PBEsol+U, an HSE06 relaxation, and the couplings in HSE06 and then in the three other methods, in VASP (120 atoms): 6,590 s on 16 vCPUs (AMD EPYC)."]}